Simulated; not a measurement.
{"formula": "Sr2CaTe3", "space_group": "Immm", "property": "electric field gradients and quadrupole couplings", "method": {"name": "r²SCAN+rVV10", "program": "dft", "known_error": "In our tests on 74 crystals, 83 quadrupole couplings of various elements lay typically 10% from the measured ones, and within 25% four times in five, though small ones can be far off."}, "notes": ["The gradients are for atoms at rest. Vzz is the tensor's principal value of largest size. A coupling is the size of eQVzz/h, for the isotope's tabulated quadrupole moment Q (Stone, IAEA, INDC(NDS)-0833, 2021). A site's number counts its element's sites in the structure's order.", "Spin–orbit coupling is left out, which can move the gradients at and beside Te. In our tests it moved some heavy elements' by next to nothing, and Bi's in Bi₂Se₃ by over half.", "The remaining notes are on the crystal's structure and ground state.", "The gap in r²SCAN+rVV10 is typically 20 to 30% too narrow, by our tests.", "With spin–orbit coupling a gap in r²SCAN+rVV10 is usually too narrow, so it needn't be nearer the real one than the gap without."], "structure": {"cell": {"a": 4.634, "b": 6.577, "c": 13.918}, "sites": [["Sr", "4i", 0, 0, 0.3321], ["Ca", "2a", 0, 0, 0], ["Te", "2d", 0.5, 0, 0.5], ["Te", "4j", 0.5, 0, 0.1596]], "relaxed_in": "r²SCAN+rVV10", "starting_structure": "a calculated one from the Alexandria database"}, "values": {"sites": {"Sr": {"Vzz_1e21_V_per_m2": -0.44, "asymmetry": 0.67, "isotope": "87Sr", "quadrupole_coupling_size_MHz": 3.26, "highest_NQR_line_MHz": 0.524}, "Ca": {"Vzz_1e21_V_per_m2": 0.62, "asymmetry": 0.38, "Vzz_axis": "along b (towards a neighbouring Te)", "isotope": "43Ca", "quadrupole_coupling_size_MHz": 0.611, "highest_NQR_line_MHz": 0.129}, "Te1": {"Vzz_1e21_V_per_m2": 5.49, "asymmetry": 0.45}, "Te2": {"Vzz_1e21_V_per_m2": -2.59, "asymmetry": 0.54}}}, "ground_state": {"method": "r²SCAN+rVV10", "program": "dft", "energy_above_hull_meV_per_atom": 10, "magnetic_order": "none"}, "run_times": {"this_property": ["r²SCAN+rVV10 single point with electric field gradients (6 atoms, 200 k-points): 15 s on 4 vCPUs (AMD EPYC)."]}}